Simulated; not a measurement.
{"formula": "FeCrV4O12", "space_group": "C2", "property": "magnetic ground state among collinear orders", "method": {"name": "r²SCAN+U (U = 2.5 eV on Fe, 1 eV on Cr and 1 eV on V)", "program": "dft", "known_error": "On oxides and halides with a U in our tests, it told rightly whether a magnet has a net moment or is an antiferromagnet in 158 of 184, missed measured ordered moments by 0.3 μB on average, and gave an order to 10 of 11 that really have none. Its competing phases and elements may have used one too. Put on one zero, their energies agreed within 0.13 meV per atom in nine of ten, but about one magnetic run in fifty ended in another state."}, "notes": ["The moments are spins alone, and a site's is that within a sphere whose radius is about 0.4 of its atom's shortest bond.", "A label such as V1 counts that element's sites, in the structure's order.", "In our tests on oxides, the gap in r²SCAN with a U missed measured ones by 0.5 eV on average, and was about as often too wide as too narrow."], "caution": "Some of these results are doubtful; see the notes after them.", "structure": {"cell": {"a": 10.23, "b": 8.988, "c": 5.461, "beta": 110.12}, "sites": [["Fe", "2a", 0, 0.0018, 0], ["Cr", "2b", 0, 0.8339, 0.5], ["V", "4c", 0.2111, 0.3166, 0.0348], ["V", "4c", 0.2175, 0.5263, 0.561], ["O", "4c", 0.0998, 0.9878, 0.3859], ["O", "4c", 0.11, 0.8381, 0.8782], ["O", "4c", 0.1316, 0.6852, 0.4602], ["O", "4c", 0.1418, 0.3863, 0.7278], ["O", "4c", 0.1571, 0.4182, 0.2394], ["O", "4c", 0.1686, 0.1288, 0.0572]], "relaxed_in": "r²SCAN+U (U = 2.5 eV on Fe, 1 eV on Cr and 1 eV on V)", "starting_structure": "a calculated one from the Alexandria database"}, "values": {"magnetic_order": "ferrimagnetic", "kind_of_order_is_decided_in_this_method": true, "net_moment_μB_per_formula_unit": 0.0, "site_moments_μB": {"Fe": 3.97, "Cr": -2.36, "V1": -0.07, "V2": -0.72, "O1": 0.13, "O2": 0.07, "O3": 0.09, "O6": 0.07}, "list_of_orders": [{"order": "the ground state's order (spins opposed in all of the Fe–V2 pairs at 3.06 Å, all of the Cr–Fe pairs at 3.12 Å and none of the Cr–V2 pairs at 3.49 Å)", "energy_meV_per_magnetic_atom": -14.7}, {"order": "spins opposed in half of the Fe–V2 pairs at 3.06 Å, half of the Cr–Fe pairs at 3.12 Å and none of the Cr–V2 pairs at 3.49 Å", "energy_meV_per_magnetic_atom": -6.2}, {"order": "spins opposed in half of the Fe–V2 pairs at 3.06 Å, half of the Cr–Fe pairs at 3.12 Å and 1/4 of the Cr–V2 pairs at 3.49 Å", "energy_meV_per_magnetic_atom": -0.2}, {"order": "parallel spins", "energy_meV_per_magnetic_atom": 0}, {"order": "spins opposed in all of the Fe–V2 pairs at 3.06 Å, none of the Cr–Fe pairs at 3.12 Å and all of the Cr–V2 pairs at 3.49 Å", "energy_meV_per_magnetic_atom": 16.9}]}, "ground_state": {"method": "r²SCAN+U", "program": "dft", "energy_above_hull_meV_per_atom": 48}, "notes_on_the_results": {"notes": ["By their coarse meshes of k-points, the list's energies can be several meV off.", "Spins are opposed in all of the Fe–V2 pairs at 3.06 Å and in all of the Cr–Fe pairs at 3.12 Å. The pairs that O bridges at over 140° are Cr–O–V at 3.49 Å (148°), all parallel.", "This is the lowest state found from 21 collinear starts. The list's distances and energies, per magnetic atom, are from rougher runs with fewer k-points, on the structure relaxed from parallel spins. With the two compared states relaxed and with the full k-points, this state lies 15.3 meV per magnetic atom below parallel spins. The list leaves out further states, from +0.8 up. The atoms that count as magnetic here are all of the Fe, all of the Cr and half of the V.", "The electrons with a U may settle in several states, and this is the lowest that a search found in this cell."]}}